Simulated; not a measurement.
{"formula": "C20H12F6O4", "space_group": "P-1", "property": "spin–orbit splittings at the band edges", "method": {"name": "r²SCAN with spin–orbit coupling", "program": "dft", "known_error": "In our tests on 11 semiconductors with no atom heavier than tellurium, r²SCAN's split-off energies were typically 5% under the measured ones (in Carrier and Wei, arXiv:cond-mat/0403409), while its gaps are usually too narrow, and its spin splittings have had only one test against measurement (Sakano et al., arXiv:1205.3005)."}, "notes": ["The bands, and so the gap, were made self-consistent with spin–orbit coupling, with no atom moved.", "The crystal has an inversion, which with time reversal keeps every level twofold, so no band's spins are split.", "Coordinates of k are in the reciprocal axes of the conventional cell.", "The remaining notes are on the crystal's structure and ground state.", "In a crystal of molecules, the gap in r²SCAN+rVV10 was typically 35 to 45% narrower than by G₀W₀ in our tests."], "structure": {"cell": {"a": 3.726, "b": 9.757, "c": 12.013, "alpha": 105.47, "beta": 99.32, "gamma": 96.27}, "sites": [["C", "2i", 0.0261, 0.3034, 0.4365], ["C", "2i", 0.0456, 0.6783, 0.6752], ["C", "2i", 0.0487, 0.2438, 0.9113], ["C", "2i", 0.1379, 0.8224, 0.5475], ["C", "2i", 0.2068, 0.3601, 0.8691], ["C", "2i", 0.2761, 0.782, 0.7678], ["C", "2i", 0.3255, 0.9818, 0.1453], ["C", "2i", 0.3664, 0.9295, 0.6388], ["C", "2i", 0.4364, 0.481, 0.937], ["C", "2i", 0.4356, 0.9083, 0.7497], ["H", "2i", 0.1084, 0.0304, 0.1047], ["H", "2i", 0.1309, 0.3441, 0.775], ["H", "2i", 0.325, 0.7642, 0.8538], ["H", "2i", 0.4842, 0.9412, 0.0777], ["H", "2i", 0.4859, 0.0267, 0.6228], ["H", "2i", 0.4643, 0.4436, 0.1073], ["O", "2i", 0.0958, 0.237, 0.0123], ["O", "2i", 0.1638, 0.8627, 0.179], ["F", "2i", 0.0628, 0.8388, 0.4389], ["F", "2i", 0.1166, 0.4418, 0.3079], ["F", "2i", 0.2526, 0.4019, 0.5262]], "relaxed_in": "r²SCAN+rVV10", "starting_structure": "a measured one from the Crystallography Open Database"}, "values": {"r²SCAN_gap_without_the_coupling_eV": 2.25, "r²SCAN_gap_with_the_coupling_eV": 2.25, "valence_top_at": "near k = (0, 0.33, −0.11)", "conduction_bottom_at": "zone-boundary point k = (0, 0, 0.5)", "valence_spin_splitting_meV": 0, "valence_spin_splitting_coefficient_α_eV_Å": 0, "conduction_spin_splitting_meV": 0, "conduction_spin_splitting_coefficient_α_eV_Å": 0}, "ground_state": {"method": "r²SCAN+rVV10", "program": "dft", "energy_above_hull_meV_per_atom": 333, "magnetic_order": "none"}, "notes_on_the_results": {"notes": ["Without the coupling, neither edge is a threefold level that lies clear of the other bands, so no split-off energy is given.", "The remaining notes are on the crystal's structure and ground state.", "Its volume ends 7% smaller than in the measured structure from which it began. The calculation leaves out thermal and zero-point expansion."]}, "run_times": {"this_property": ["r²SCAN single point, 2 runs (42 atoms): 5 s (24 k-points) and 25 s (108 k-points) on 16 vCPUs.", "r²SCAN single point with band energies, 2 runs (42 atoms, 24 k-points): 9 s (bands at 45 k-points) and 19 s (bands at 103 k-points) on 16 vCPUs (AMD EPYC).", "r²SCAN+SOC single point with band energies (42 atoms, 24 k-points, with a search for the band edges over many further k-points): 29 s on 16 vCPUs (AMD EPYC).", "Together these used 23 vCPU-minutes."]}}